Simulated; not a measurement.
{"formula": "Cs3ZrF7", "space_group": "Cm", "property": "refractive index and optical absorption", "method": {"name": "r²SCAN by independent particles, moved to HSE06's gap, without excitons, local fields, phonons or spin–orbit coupling", "program": "dft", "known_error": "In our tests on 54 crystals with direct gaps over 1.2 eV, it missed the refractive index measured below the gap by 3% on average, while Abbe numbers were about a quarter too high, and absorption near the edge was often only half the measured."}, "notes": ["The onsets rest on HSE06's gap, which is too narrow in such halides, and leave out excitons, which lower a real edge and so take back part of that error. In our tests on five, that gap lay from 1.5 eV under the measured edge of absorption to 0.3 above it.", "The remaining notes are on the crystal's structure and ground state.", "The gap of a halide in r²SCAN is typically 25 to 35% too narrow, by our tests."], "values": {"refractive_index_at_long_wavelengths": 1.5, "electronic_permittivity": 2.24, "refractive_index_at_589_nm": 1.51, "birefringence_at_long_wavelengths": 0.008, "birefringence_at_589_nm": 0.008, "abbe_number": 79, "onset_of_direct_absorption_at_1_per_μm_eV": 8.31, "onset_above_band_gap_eV": 0.66, "onset_of_direct_absorption_at_10_per_μm_eV": 8.79, "direct_absorption_at_589_nm_per_μm": 0, "efficiency_of_an_ideal_solar_cell_0.5_μm_thick_by_direct_absorption_percent": 0.0}, "measured": ["Measured on Cs3ZrF7 (face-centered cubic, Fm-3m): refractive index 1.47 (stoichiometric composition)."], "structure": {"cell": {"a": 9.739, "b": 9.192, "c": 7.174, "beta": 131.11}, "sites": [["Cs", "2a", 0, 0, 0], ["Cs", "4b", 0.0069, 0.2595, 0.5428], ["Zr", "2a", 0.54, 0, 0.0859], ["F", "2a", 0.3715, 0, 0.164], ["F", "2a", 0.7038, 0, 1.0018], ["F", "2a", 0.7894, 0, 0.4603], ["F", "4b", 0.1, 0.2862, 0.2191], ["F", "4b", 0.3664, 0.1358, 0.7836]], "relaxed_in": "r²SCAN", "starting_structure": "a calculated one from the Alexandria database"}, "ground_state": {"method": "r²SCAN", "program": "dft", "energy_above_hull_meV_per_atom": 7, "magnetic_order": "none"}, "notes_on_the_results": {"notes": ["Every transition is moved up by 1.27 eV, which makes the least direct gap 7.73 eV, as in HSE06. The band gap in HSE06 is 7.65 eV, and without phonons nothing is absorbed between the two.", "The transition across r²SCAN's least direct gap, at Γ, is forbidden or nearly so: its Kane energy 2|p|²/m is under 0.01 eV. The first transition at that point whose mean Kane energy is 1 eV or more lies 0.44 eV higher.", "Direct absorption that is under 1 per μm, but can still matter in a thick piece, begins at the least direct gap of 7.73 eV.", "Some polarisation reaches 1 per μm at 8.22 eV, and at 8.83 eV all of them do, a spread of 0.62 eV. The first polarisation lies at 54° from c and the last at 13° from a, 90° apart.", "Up to 15 eV, the mean ε₂, smoothed by 0.1 eV, has 5 peaks, of which the lowest in energy and the most prominent are 1.0 at 9.0 eV, 1.5 at 9.5 eV, 1.9 at 10.0 eV and 2.8 at 11.4 eV."]}, "run_times": {"this_property": ["HSE06 single point with band energies (11 atoms, 3×3×3 k-mesh, bands at 5 k-points): 18 s on 16 vCPUs (Intel Xeon).", "r²SCAN single point with independent-particle optics (11 atoms, 75 k-points, 99 bands, k·p interpolation between the k-points): 91 s on 4 vCPUs (Intel Xeon).", "r²SCAN single point with independent-particle optics (11 atoms, 75 k-points, 1 k-point for the optics, 35 empty bands): 38 s on 4 vCPUs (Intel Xeon).", "Together these used 13 vCPU-minutes."]}}